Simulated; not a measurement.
{"formula": "CaPd3Ti4O12", "space_group": "Im-3", "property": "large polarons", "method": {"name": "r²SCAN, by Fröhlich's model and Feynman's solution of it, from the band masses, the Born charges and the vibrations at Γ", "program": "dft", "known_error": "In our tests on six simple semiconductors and halides, the electrons' coupling lay within 20% of the value that follows from measurements in five (listed by Devreese, arXiv:cond-mat/0004497) and was half of it in CuCl (whose measured phonon we took from memory), and holes, edges of d or f bands and compounds of Pb, Bi or Po weren't tested."}, "notes": ["Masses are in electron masses, at the polar phonons' energy from each band edge, and α is the Fröhlich coupling. The model leaves out short-range forces, which can trap a carrier whatever its α.", "The remaining notes are on the crystal's structure and ground state.", "The measured crystal that matches it was made under high pressure, and may be only metastable at normal pressure."], "caution": "Some of these results are doubtful; see the notes after them.", "values": {"electron_frohlich_coupling": null, "electron_polaron_binding_meV": null, "electron_polaron_mass_m_e": null, "hole_frohlich_coupling": null, "hole_polaron_binding_meV": null, "hole_polaron_mass_m_e": null, "mean_longitudinal_polar_phonon_meV": null}, "structure": {"cell": {"a": 7.494}, "sites": [["Ca", "2a", 0, 0, 0], ["Pd", "6b", 0, 0.5, 0.5], ["Ti", "8c", 0.25, 0.25, 0.25], ["O", "24g", 0, 0.179, 0.2947]], "relaxed_in": "r²SCAN", "starting_structure": "a measured one from the Crystallography Open Database"}, "ground_state": {"method": "r²SCAN", "program": "dft", "energy_above_hull_meV_per_atom": 80, "magnetic_order": "none"}, "notes_on_the_results": {"notes": ["A vibration at Γ is imaginary, at 95i cm⁻¹, so the crystal would distort. That vibration's kinetic energy is 100% Ti.", "ε∞ is 8.99. What follows is for the undistorted crystal, and leaves out any vibration that stays imaginary with the long wave's own field. By the others, 1/ε∞ − 1/ε₀, as a mean over directions, is 0.118, which is over 1/ε∞, as it can be only in an unstable crystal. The longitudinal polar modes that screen most lie between 23 and 80 meV. One mean stands for them only roughly. Of all this, only ε∞ counts as a value.", "Electrons, at Γ: the conductivity mass is 1.4, and α uses ⟨√m⟩² = 1.4, over 3 bands. Summed over the polar modes, α is 2.19, and with a mean phonon of 59 meV the length √(ħ/2mω) is 6.7 Å. The polaron is bound by 134 meV, and its mass is 2.2. The bands' mixing, which is left out, would make the polaron heavier. By direction and band, the masses run from about 0.68 to 4.2 or more, so one mass stands for them only roughly. None of these numbers for the electrons counts as a value, since the crystal would distort.", "Holes, at Γ: the conductivity mass is 7.2, and α uses ⟨√m⟩² = 7.4. Summed over the polar modes, α is 5.02, and with a mean phonon of 59 meV the length √(ħ/2mω) is 2.9 Å. The polaron is bound by 322 meV, and its mass is 29. The polaron's binding and mass are unsure, and α is rough, since the length is too short for a model that treats the crystal as a continuum. None of these numbers for the holes counts as a value, since the crystal would distort.", "With so narrow a calculated gap, ε∞ and a light band's mass can be far off, and the polarons' values with them.", "The remaining notes are on the crystal's structure and ground state.", "In our tests on compounds of Rh, Ir, Pd, Pt or Au with oxygen or a halogen, so narrow a gap in r²SCAN was typically 45 to 65% narrower than HSE06's, which may itself be too wide."]}, "run_times": {"this_property": ["r²SCAN DFPT Γ-point phonons, permittivity and Born charges with their ground state (20 atoms, 6×6×6 k-mesh, further k-points of its own for the field's response): 3.4 min on 4 vCPUs (AMD EPYC 9R45).", "r²SCAN single point with band energies (20 atoms, 5×5×5 k-mesh, bands at 56 k-points): 9 s on 16 vCPUs (AMD EPYC).", "r²SCAN single point with band energies, 3 runs (20 atoms, 5×5×5 k-mesh): from 9 s (bands at 6 k-points) to 12 s (bands at 15 k-points) on 4 vCPUs (AMD EPYC), summing to 31 s.", "Together these used 18 vCPU-minutes."]}}